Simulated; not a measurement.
{"series": "elimination from an adsorbed fragment, as the crystal changes (reaction: PH₂* + H* → PH* + H₂(g); face: (110); cover of the other sites: none; site: two bonded surface atoms)", "what_changes": "the crystal", "about": "These values are gathered from the members' own records, and the series may have further members that aren't given here. A pair of members is compared in the methods that have both. The methods disagree on it if two put it in opposite orders, each by more than any stated margin, and it's otherwise too close to tell if one is within that margin. Signs are counted likewise. A percentage is null where the mean size is within the margin. Agreement between methods doesn't show that they're right.", "quantities": [{"quantity": "the reaction energy, in eV", "methods_and_checks": ["Plane-wave PAW DFT on slabs in VASP 6.6.1, with no zero-point terms. A learned potential proposed the structures, r²SCAN+rVV10 converged them, and any other method is a single point on those. This sort of step hasn't been checked against measurements. Where 17 of our saddles' energies from the gas were set against experiments, mostly for small molecules on silicon and metals, r²SCAN+rVV10 was off by 0.38 eV on average (70% of their mean size), and too low in 16. On the same structures the error was 0.30 eV (55%) in rev-vdW-DF2, 0.28 eV (51%) in RPBE. These checks, and any counts of repeated searches, are from calculations in our DFT code, another code. On our DFT code's structures for 81 cases, VASP's barriers and energies differed from that code's by a mean 0.016 eV in r²SCAN+rVV10 (1.4% of their mean size), by 0.009 eV or less in HSE06-D3(BJ) and RPBE (under 1%), and by 0.031 eV in rev-vdW-DF2 (3%). In the 38 quickest of 64 cases that were repeated whole, r²SCAN+rVV10's values differed by a median 0.013 eV (1%). But three of those searches ended with another path or site, and had values up to fourfold, or 1.5 eV, apart. RPBE has no dispersion term, so can put a state that dispersion binds, as it does a large adsorbed molecule, far too high. The methods' agreement is therefore also counted without it."], "members": [{"member": "AlAs, at two bonded surface atoms (Al–PH₂ and As–H)", "note": "Its own record lists a doubt. In its lowest product a fragment is also bonded to a further atom of the surface, and other members may have missed such a form.", "r²SCAN+rVV10": 0.7, "HSE06-D3(BJ)": 0.82, "rev-vdW-DF2": 0.54, "RPBE": 0.46}, {"member": "GaP, at two bonded surface atoms (Ga–PH₂ and P–H)", "note": "Its own record lists a doubt. In its lowest product a fragment is also bonded to a further atom of the surface, and other members may have missed such a form.", "r²SCAN+rVV10": 1.08, "HSE06-D3(BJ)": 1.16, "rev-vdW-DF2": 0.86, "RPBE": 0.79}], "agreement": {"margin": 0.03, "all methods but RPBE": {"on_each_member's_sign": {"agree": 2, "disagree": 0}, "on_each_pair's_order": {"agree": 1, "disagree": 0}}, "all methods": {"on_each_member's_sign": {"agree": 2, "disagree": 0}, "on_each_pair's_order": {"agree": 1, "disagree": 0}}, "HSE06-D3(BJ) against r²SCAN+rVV10": {"on_each_member's_sign": {"agree": 2, "disagree": 0}, "on_each_pair's_order": {"agree": 1, "disagree": 0}, "mean_difference": 0.1, "mean_absolute_difference_as_percent_of_the_mean_size": 11.2, "mean_absolute_difference_in_changes_between_members_as_percent_of_their_mean_size": 10.5}, "rev-vdW-DF2 against r²SCAN+rVV10": {"on_each_member's_sign": {"agree": 2, "disagree": 0}, "on_each_pair's_order": {"agree": 1, "disagree": 0}, "mean_difference": -0.19, "mean_absolute_difference_as_percent_of_the_mean_size": 21.3, "mean_absolute_difference_in_changes_between_members_as_percent_of_their_mean_size": 15.8}, "RPBE against r²SCAN+rVV10": {"on_each_member's_sign": {"agree": 2, "disagree": 0}, "on_each_pair's_order": {"agree": 1, "disagree": 0}, "mean_difference": -0.265, "mean_absolute_difference_as_percent_of_the_mean_size": 29.8, "mean_absolute_difference_in_changes_between_members_as_percent_of_their_mean_size": 13.2}}}]}